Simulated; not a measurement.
{"material": "a (100) superlattice of rutile TiO₂ and SnO₂, with 5 and 1 planes of cations in turn, stress-free", "wanted": "its permittivity, soft modes and gap, as a capacitor's dielectric", "series": ["a (hkl) superlattice of rutile TiO₂ and SnO₂, with 5 and 1 planes of cations in turn, stress-free: the layers' plane changes", "a (100) superlattice of rutile TiO₂ and SnO₂, stress-free: the number of planes of each changes", "a (100) superlattice of rutile TiO₂ and another oxide, with 5 and 1 planes of cations in turn, stress-free: that oxide changes"], "method": "Plane-wave PAW DFT in VASP 6.6.1 (a patched build, r10), at 0 K and without spin, in a neutral periodic cell, Ti₁₀Sn₂O₂₄. It has a cutoff of 600 eV, mostly the GW potentials, a correction for Pulay stress, and 18 k-points, moved a quarter of a step off Γ. The learned potential PET-MAD searched for distortions from 34 shaken starts, and PBEsol relaxed its lowest 2 minima and went on from the lowest. Each functional relaxed the atoms and the lattice itself, and went on downhill wherever a vibration at Γ was unstable, alone or with a strain, whose stiffness was taken from the learned potential. So only distortions with this cell's period were tried. Force constants are by central differences: along all 105 directions in PBEsol, and along the soft and polar ones (24 in r²SCAN+rVV10 and 23 in the LDA) in the others, with PBEsol's between the rest. Optical permittivities and Born charges are by perturbation theory, which VASP doesn't have for meta-GGAs. So each permittivity that is labelled r²SCAN+rVV10 has that functional's structure and forces, but PBEsol's optical part and Born charges on that structure. For fields of 1 MV/cm, the atoms are relaxed at fixed strain under the field's forces on their zero-field Born charges, with the symmetry that the field leaves. Gaps are on a finer mesh through Γ. A hybrid's is for the r²SCAN+rVV10 structure, as PBEsol's gap there plus the hybrid's change from it on a coarse mesh. The dielectric-dependent hybrid is PBE0 with its share of exact exchange set to 1 over PBEsol's mean optical permittivity there.", "definitions": "Permittivities are relative and at fixed strain, for one domain with classical ions at 0 K, and have no part from moving walls, hopping defects or carriers. a, b and c are the conventional axes of the ideal rutile structure, as this cell deforms them. Where it shears them, values along a, b and c are along the three perpendicular directions that lie nearest to them. A mean is a third of the trace. A numerical range is for every force constant being 0.1 eV/Å² stiffer or softer, and a permittivity is given as over a value where a direction that carries a dipole is too flat to resolve. The permittivity between two fields is the change in electric displacement over the change in field, each applied to the relaxed cell. An axis's soft mode is the lowest transverse vibration that gives at least a tenth of the ions' permittivity along it, or else the one that gives most. Where several give about a tenth, a slight change in the forces can change which that is. A negative frequency is an imaginary one. A polar distortion is one that allows a polarisation which the ions on their ideal sites wouldn't, and may be only a dopant's off-centring. Shifts are from the nearest ideal sites, less the anions' mean shift. Their polarisation has no part from the electrons, and includes that of the atoms that move around a dopant or vacancy, which isn't ferroelectricity. Space groups hold within 0.012 Å, and coordinations are Hoppe's effective ones. A cell's framework is the bonds of the cations on Ti's sites, up to 1.3 times each one's mean length. The cell counts as its phase while it keeps most of the ideal framework's bonds, gains few others, and keeps roughly its shape, so it may be tilted, distorted, or rebuilt around a dopant.", "known_errors": ["Against measurements, where the first method is judged by marks that were set beforehand. In these checks alone, a cell with any polar distortion counts as having a 1/ε of 0, since none of the measured crystals is ferroelectric.", "1/ε of rutile, anatase, SnO₂ and GeO₂ at room temperature, in r²SCAN+rVV10, PBEsol and the LDA: 7 values are off by a mean 27%, 31% and 21%, or with signs −23%, −31% and −19% (mark 20%). That misses.", "1/ε of rutile, titanates and BaZrO₃ under 50 K, in r²SCAN+rVV10, PBEsol and the LDA: 6 values are off by a mean 32%, 49% and 31%, or with signs −27%, −49% and −2.7% (mark 20%). That misses.", "1/ε between undoped oxides or their axes, in r²SCAN+rVV10, PBEsol and the LDA: 20 changes are off by 23%, 24% and 26% of their mean size (mark 50%); the sign is right in 20, 20 and 20 of 20 (mark 80%). That passes. Scored again afterwards, with each polar cell's own permittivity: 20 changes are off by 24%, 26% and 26% of their mean size; the sign is right in 20, 19 and 20 of 20.", "SrTiO₃'s permittivity between ±1 MV/cm at room temperature, from a fit that is probably extrapolated, and which of two directions in rutile a field lowers more, in r²SCAN+rVV10, PBEsol and the LDA: 1 value is off by 39%, 54% and 17%, or with signs 39%, 54% and 17% (mark 30%); the sign is right in 1, 1 and 1 of 1 (mark 100%). That misses.", "Undoped oxides' soft modes at room temperature, in r²SCAN+rVV10, PBEsol and the LDA: 11 values are off by a mean 17%, 27% and 15%, or with signs −14%, −27% and −9% (mark 15%). That misses.", "Undoped oxides' lattice constants at room temperature, in r²SCAN+rVV10, PBEsol and the LDA: 12 values are off by a mean 0.2%, 0.3% and 1.2%, or with signs −0.2%, −0.3% and −1.2% (mark 0.5%). That passes.", "Undoped oxides' optical permittivity, which for the first method is PBEsol's on its structure, in r²SCAN+rVV10, PBEsol and the LDA: 7 values are off by a mean 15%, 16% and 15%, or with signs 15%, 16% and 15% (mark 10%). That misses.", "Undoped oxides' gaps, mostly optical ones, in HSE06, the dielectric-dependent hybrid, r²SCAN+rVV10, PBEsol and the LDA: 18 values are off by a mean 8%, 6%, 29%, 42% and 40%, or with signs −2.6%, 3.0%, −29%, −42% and −40% (mark 10%); 11 changes are off by 38%, 20%, 38%, 48% and 43% of their mean size (mark 50%); the sign is right in 10, 11, 10, 9 and 10 of 11 (mark 80%). That passes.", "No superlattice has a check against measurements.", "Undoped rutile TiO₂ is much too soft here. Its permittivity in r²SCAN+rVV10 is about 270 along a and 440 along c, against a measured 90 and 167 at room temperature, and 115 and 251 at 4 K (Samara and Peercy). So it probably turns polar too readily with strain or dopants. In PBEsol even the stress-free crystal distorts, by its vibration at (½, ½, ¼), which the real one doesn't.", "A ferroelectric cell's permittivity is that of one frozen domain. So a dopant or strain that makes it more polar can lower it here, and yet raise it at room temperature, by bringing the Curie point nearer. No such permittivity has a check against measurements.", "A finer k-mesh moved a soft mode's force constant by up to 0.1 eV/Å² in rutile, anatase and SrTiO₃, which is about 3% of a permittivity of 100, and 30% of one of 1,000. Equivalent axes can differ by as much. Four cases were repeated whole on finer meshes, which moved their gaps by under 1%.", "In the first 63 repeats in Quantum ESPRESSO, with other potentials, PBEsol's 1/ε differed by a median 3%. Soft crystals differed more: KTaO₃'s permittivity was about 330 here and 2,500 there, and BaO's 109 and 75.", "The learned potential slightly favours polar forms. Of the first 135 cells that were searched again from another seed, two ended lower, by 1 and 4 meV per formula unit. "], "doubts": ["Some of these results are doubtful; see the notes after them."], "static_permittivity_normal_to_the_layers": {"PBEsol": 57.7, "LDA": 55.6}, "optical_permittivity_along_a_b_c": {"PBEsol": [6.48, 6.65, 7.76], "LDA": [6.6, 6.8, 8.04]}, "normal to the layers": {"static_permittivity's_numerical_range": {"PBEsol": [56.7, 58.8], "LDA": [54.7, 56.5]}, "permittivity_between_fields_of_±1_MV_per_cm": {"PBEsol": 57.7, "LDA": 55.5}, "polarisation_gained_in_each_field_uC_per_cm2": {"PBEsol": [5.02, 5.02], "LDA": [4.82, 4.82]}, "energy_stored_in_each_field_J_per_cm3": {"PBEsol": [2.51, 2.51], "LDA": [2.42, 2.42]}}, "soft_mode_along_a_b_c_per_cm": {"PBEsol": [181, 153, 88], "LDA": [184, 157, 51]}, "its_share_of_the_ions'_permittivity": {"PBEsol": [0.2, 0.37, 0.58], "LDA": [0.2, 0.56, 0.65]}, "the_cell's_lowest_and_highest_optical_vibration_per_cm": {"PBEsol": [66, 793]}, "gap_eV": {"PBEsol": 1.99, "LDA": 1.85, "HSE06": 3.44, "dielectric-dependent hybrid": 3.15}, "dielectric-dependent_hybrid's_share_of_exact_exchange": 0.14, "space_group": {"r²SCAN+rVV10": "P2/m", "PBEsol": "P2, with a polar distortion", "LDA": "P2/m"}, "a_b_c_A": {"PBEsol": [4.632, 4.623, 2.987], "LDA": [4.589, 4.58, 2.962]}, "angles_deg": {"PBEsol": [90.0, 90.0, 90.0], "LDA": [90.0, 90.0, 90.0]}, "volume_per_formula_unit_A3": {"PBEsol": 31.98, "LDA": 31.13}, "polarisation_of_the_ions'_shifts_by_formal_charges_uC_per_cm2": {"PBEsol": 13.6, "LDA": 0.0}, "changes": {"from": "rutile TiO₂, stress-free", "the gap, in eV": {"PBEsol": 0.12, "LDA": 0.01, "HSE06": 0.04, "dielectric-dependent hybrid": 0.15, "methods_agree_on_the_sign": "too close to tell"}}, "notes_on_the_results": {"doubts": ["The cell has a polar distortion in PBEsol but not in r²SCAN+rVV10 and the LDA, so their static permittivities lie on opposite sides of a polar instability.", "In PBEsol the cell is polar, so its permittivity may be a frozen ferroelectric's, and far from that at room temperature."]}, "run_times": ["a search with the learned potential PET-MAD, 3 runs (24 to 36 atoms): 56 to 150 s each on 16 vCPUs (AMD EPYC).", "PBEsol relaxation in VASP, 3 runs (36 atoms): 722 to 956 s each on 32 vCPUs (AMD EPYC).", "PBEsol forces on displaced atoms in VASP, 7 runs (36 atoms): 1,056 to 2,486 s each on 32 vCPUs (AMD EPYC, Intel Xeon).", "r²SCAN+rVV10 relaxation in VASP, 3 runs (36 atoms): 1,413 to 1,850 s each on 32 vCPUs (Intel Xeon).", "PBEsol permittivity and Born charges by perturbation theory in VASP, 2 runs (36 atoms): 2,403 to 2,694 s each on 32 vCPUs (AMD EPYC).", "r²SCAN+rVV10 forces on displaced atoms in VASP, 7 runs (36 atoms): 942 to 1,901 s each on 32 vCPUs (AMD EPYC).", "r²SCAN+rVV10 relaxation under constant forces in VASP (36 atoms): 1,406 s on 32 vCPUs (AMD EPYC).", "r²SCAN+rVV10 levels on a fine mesh in VASP (36 atoms): 662 s on 32 vCPUs (AMD EPYC).", "PBEsol relaxation under constant forces in VASP (36 atoms): 668 s on 32 vCPUs (AMD EPYC).", "PBEsol levels on a fine mesh in VASP, 2 runs (36 atoms): 349 to 402 s each on 32 vCPUs (AMD EPYC).", "LDA relaxation in VASP, 2 runs (36 atoms): 1,038 to 1,333 s each on 32 vCPUs (AMD EPYC, Intel Xeon).", "LDA forces on displaced atoms in VASP, 3 runs (36 atoms): 714 to 2,179 s each on 32 vCPUs (AMD EPYC, Intel Xeon).", "LDA permittivity and Born charges by perturbation theory in VASP (36 atoms): 5,353 s on 32 vCPUs (AMD EPYC).", "LDA relaxation under constant forces in VASP (36 atoms): 777 s on 32 vCPUs (AMD EPYC).", "LDA levels on a fine mesh in VASP (36 atoms): 359 s on 32 vCPUs (AMD EPYC).", "HSE06 single point in VASP, 3 runs (24 to 36 atoms): 648 to 1,851 s each on 32 vCPUs (AMD EPYC, Intel Xeon).", "dielectric-dependent hybrid single point in VASP (36 atoms): 1,628 s on 32 vCPUs (AMD EPYC).", "PBEsol relaxation in VASP, 6 runs (24 atoms): 154 to 585 s each on 16 vCPUs (AMD EPYC, Intel Xeon).", "PBEsol forces on displaced atoms in VASP, 9 runs (24 atoms): 512 to 931 s each on 16 vCPUs (AMD EPYC, Intel Xeon).", "r²SCAN+rVV10 relaxation in VASP, 3 runs (24 atoms): 811 to 1,492 s each on 16 vCPUs (AMD EPYC).", "PBEsol permittivity and Born charges by perturbation theory in VASP, 2 runs (24 atoms): 1,226 to 1,533 s each on 16 vCPUs (AMD EPYC).", "r²SCAN+rVV10 forces on displaced atoms in VASP, 4 runs (24 atoms): 730 to 854 s each on 16 vCPUs (Intel Xeon).", "LDA relaxation in VASP, 2 runs (24 atoms): 320 to 877 s each on 16 vCPUs (AMD EPYC).", "LDA forces on displaced atoms in VASP, 2 runs (24 atoms): 286 to 532 s each on 16 vCPUs (AMD EPYC, Intel Xeon).", "PBEsol levels on a fine mesh in VASP, 2 runs (24 atoms): 229 to 295 s each on 16 vCPUs (AMD EPYC, Intel Xeon)."]}